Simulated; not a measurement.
{"step": "NiCp(NO)* + H* → Ni(NO)* + CpH*", "covered_by": "H*, 8 in the cell, or 7.6 a nm²", "abbreviations": {"CpH": "cyclopentadiene, C5H6", "Cp": "cyclopentadienyl, C5H5"}, "face": "δ-Ni₂Si(100)", "about": "Part of a network of reactions for the thermal atomic layer deposition of Ni2Si on itself. The slab was cut from the crystal at rev-vdW-DF2's lattice (a = 5.016, b = 3.715, c = 7.040 Å), and is 6.9 Å thick, with its lowest 44% of atoms held and Ni outermost. In rev-vdW-DF2 it had the lowest surface energy, by only 1 to 3%, of 57 endings of 9 low-index faces that aren't polar, each in its smallest cell, at chemical potentials midway between those of the film's equilibria with its two neighbouring solids. In rev-vdW-DF2's tests of this slab with Cl, CO and an adatom, a finer k-mesh than the energies' moved an energy of adsorption by up to 0.007 eV (0.5%), a wider cell (where the site was the same) by 0.009 eV (0.7%), and more held layers by 0.07 eV (5.0%), where the percentages are of those energies' mean size. The film is taken to be this form of the crystal, though it may grow in another, or be amorphous.", "method": "Plane-wave PAW DFT in our DFT code. rev-vdW-DF2 made the structures and vibrations, from starts that learned potentials proposed, and r²SCAN+rVV10, optB88-vdW and RPBE are single points on those structures. optB88-vdW is close kin to rev-vdW-DF2, so their agreement shows little. RPBE has no dispersion, so it binds large fragments too weakly, to the slab and to each other. A star marks what is adsorbed. Energies are electronic, with no zero-point energy unless they say so. PET-MAD ran with D3 dispersion. The slab is Ni48Si24, with its lowest 32 atoms held, in a cell of 1.05 nm² by 22.5 Å, with a dipole correction. Its k-mesh is 2×2 shifted for structures and 3×3 for energies, which are extrapolated from a Gaussian smearing of 0.2 eV. Each energy had a search for lower electronic states. rev-vdW-DF2's also tested for a magnet, and the other methods have spin only where it found one. In a bond or a structure the slab's atoms are marked (s) and the layer's (l), and z is from the slab's highest atom under the layer alone. Atoms count as bonded within 1.22 times the sum of their covalent radii plus 0.1 Å, and hollows of different stacking aren't told apart. Wavenumbers are with the slab held still, so by the reduced mass the stretch of a bond to one of its atoms is too low, by up to about half where that atom is much the lighter. The layer is held still too, so the stretch of a heavy atom's bond to one of its light atoms can be several times too low. The layer's copies are spectators, and whatever the equation names is added to them. Every structure has that same count, which stay whole on the slab but are arranged anew, and its energy is taken against the layer alone, as its own search arranged it, which needn't be the lowest way. What is added can squeeze the spectators into the rest of a small cell, which can cost more than on a wide face at this coverage. Only a metal atom that is added, bare or in a complex, may bond to spectators, and not if one of its ligands is their like. Any other bond to one counts as another species, and so as another step. Whether such a layer would form, or last at a process's temperature, isn't tested here. Each reactant and product is at its lowest found, in a cell of its own with the whole layer. But NiCp(NO)* was sought by landing the free molecule, so a lower form may lie behind a barrier. A path may pass through such a form, and the values still count from the given one.", "the_layer_alone_in_rev-vdW-DF2": {"copies_by_their_bonds": {"H to 2 Ni": 4, "H to 1 Ni and 1 Si": 4}}, "search": "The learned potential PET-MAD began 64 scans, tried tops in 160 further arrangements of the spectators, and refined the lowest. DFT tried 3 of its lowest paths, and a lower one may exist. Moves between sites, of the spectators too, are taken to be faster than the step.", "known_errors": ["Against 15 barriers of small molecules on Ru, Rh, Ir and NiAl, derived from measurements (three are those of functionals that match molecular beams, one of them RPBE), the mean absolute error was 0.41 eV (46% of the mean size) in rev-vdW-DF2, 0.50 (55%) in r²SCAN+rVV10, 0.35 (39%) in optB88-vdW and 0.16 (18%) in RPBE. On average rev-vdW-DF2 put the 7 from the gas 0.56 eV (77%) too low, the 5 splittings on the surface 0.29 eV (31%) too low and the 3 recombinations 0.28 eV (22%) too high. In rev-vdW-DF2, 29 differences between them of over 0.2 eV (0.87 on average) were 58% off, and 86% had the right sign. So rev-vdW-DF2 missed our pass mark (0.2 eV and 25%, with differences under 50% off and 85% right in sign). RPBE met it. Trends between faces are barely tested. No measured case had a halogen, a precursor or a large ligand, or was on Mo or a silicide.", "In all 26 whole reactions that were checked against tabulated enthalpies (of metal halides, carbonyls and RuO₄), all four methods put the way from the gaseous precursor to the film too far uphill, by a mean 1.6 to 1.9 eV a molecule (47% to 57% of the mean size). Their spread doesn't show this error, and how it's shared among the steps is unknown.", "That check is of clean faces. Among spectators only two values were checked, water's binding among O on Ru and CO's barrier to burning among O on Rh (with 0.44 of a layer, against the measured 0.5), and the mean absolute error was 0.18 eV (20% of the mean size) in rev-vdW-DF2, 0.33 (37%) in r²SCAN+rVV10, 0.18 (21%) in optB88-vdW and 0.27 (30%) in RPBE. These are too few for a pass.", "A lower arrangement may exist. A fragment that is no step's reactant has seldom had such a start.", "Of 161 random states and tops on covered faces, a search twice as long from another seed found one lower by over 0.1 eV for 29 (18%), by 1.12 eV at most, and only a higher one for 25. It found one for 1 of the 2 that had none.", "In 14 random cases with no spin in the narrower cells, VASP's r²SCAN+rVV10 gave the saddles' heights over their two ends within 0.008 eV of this program's on average (1.0% of their mean size), and 0.04 eV at worst."], "outcome": "The top is a saddle that was converged on DFT's forces, with a negative curvature along its mode. DFT relaxations from its two sides gave the structures before and after it. Those could stop at 0.05 eV/Å, so either may be a shelf and no true minimum. It's the highest point of a path of several stages, not all of which DFT followed.", "top_above_the_reactants_eV": {"covered": {"rev-vdW-DF2": 0.76, "r²SCAN+rVV10": 0.79, "optB88-vdW": 0.89, "RPBE": 1.02, "range": "0.26 eV, 30% of their mean size (0.13 eV without RPBE)"}, "clean": {"rev-vdW-DF2": 0.57, "r²SCAN+rVV10": 0.57, "optB88-vdW": 0.62, "RPBE": 0.61}}, "rates": {"about": "By transition-state theory, at kT/h over the highest in free energy of the top and the two sides, with no tunnelling, diffusion or count of equivalent paths. Where two fragments meet, a constant is per site, and is to be multiplied by both coverages. The adsorbate's atoms vibrate harmonically on a rigid slab, with imaginary modes and those under 50 cm⁻¹ raised to that, which understates the entropy of what is loosely bound. They leave out the layer's own vibrations and the entropy of its arrangements. The products apart have no energy here, so no rise to them is counted.", "°C": [200, 300, 400], "forward": {"rev-vdW-DF2_zero_point_change_to_the_top_eV": -0.05, "rev-vdW-DF2_prefactor_over_the_top_at_300_°C_per_s": "2.8e+12", "log10_rate_constant_per_s": {"rev-vdW-DF2": [4.8, 6.2, 7.2], "r²SCAN+rVV10": [4.5, 5.9, 6.9], "optB88-vdW": [3.4, 5.0, 6.1], "RPBE": [2.1, 3.9, 5.2], "range": [2.7, 2.3, 2.0], "range_without_RPBE": [1.4, 1.2, 1.1]}}}, "in_rev-vdW-DF2": {"apart": {"NiCp(NO)*": "Ni to 3 Ni and 1 Si; C to 1 Ni (×2); N to 1 Ni; Ni to a spectator's H", "H*": "H to 1 Ni and 1 Si"}, "along_the_path": {"before": {"eV_against_the_top_on_the_structures_mesh": -0.37, "parting_Ni1–C6_Å": 2.02, "forming_C2–H14_Å": 2.55, "bonded": "Ni to 4 Ni and 2 Si; C to 1 Ni (×3); N to 1 Ni; H to 2 Ni"}, "top": {"eV_against_the_top_on_the_structures_mesh": 0.0, "parting_Ni1–C6_Å": 2.02, "forming_C2–H14_Å": 1.5, "bonded": "Ni to 3 Ni and 2 Si; C to 1 Ni (×4); N to 1 Ni; H to 1 Ni"}, "after": {"eV_against_the_top_on_the_structures_mesh": -0.55, "parting_Ni1–C6_Å": 2.15, "forming_C2–H14_Å": 1.12, "bonded": "Ni to 3 Ni and 2 Si; C to 1 Ni (×2); N to 1 Ni"}}, "at_the_top": {"bonds_to_the_slab_Å": {"Ni1–Si(s)": [2.32, 2.35], "Ni1–Ni(s)": [2.55, 2.57, 2.59], "C2–Ni(s)": [2.15], "C4–Ni(s)": [2.18], "C8–Ni(s)": [2.08], "C10–Ni(s)": [2.11], "N12–Ni(s)": [1.85], "H14–Ni(s)": [1.64]}, "own_bonds_Å": {"C2–C4": 1.46, "Ni1–C6": 2.02, "C4–C6": 1.46, "C6–C8": 1.48, "C2–C10": 1.5, "C8–C10": 1.41, "Ni1–N12": 1.81, "N12–O13": 1.19}, "bader_charge_e": -0.47, "bader_charges_e": {"Ni1": 0.24, "C2": -0.1, "C4": -0.12, "C6": -0.12, "C8": -0.11, "C10": -0.11, "N12": -0.03, "O13": -0.39}, "work_function_eV": {"the_layer_alone": 5.42, "with_it": 4.47}, "wavenumbers_cm-1": "849i 65 94 109 149 160 177 210 240 282 326 342 371 430 562 573 615 686 737 746 761 785 844 874 919 955 978 1037 1049 1060 1221 1244 1274 1332 1378 1484 1592 3018 3041 3082 3099 3110", "to_the_nearest_spectators_Å": ["H14–H(l) 2.33", "N12–H(l) 2.48", "H11–H(l) 2.54"], "structure_Å": "Ni1 0.00 0.00 0.58; C2 2.63 1.96 2.03; H3 3.48 2.05 2.72; C4 1.82 0.75 2.14; H5 2.19 -0.17 2.60; C6 0.41 1.13 2.21; H7 -0.24 0.64 2.94; C8 0.35 2.60 2.07; H9 -0.51 3.18 2.41; C10 1.66 3.10 1.94; H11 1.97 4.12 2.18; N12 -0.38 -1.48 1.55; O13 -0.70 -1.75 2.67; H14 3.64 2.06 0.93; Ni(s) -0.63 -0.59 -1.84; Ni(s) 1.06 1.26 -1.41; Si(s) 1.64 -0.93 -0.77; Si(s) -1.10 1.69 -0.61; Ni(s) -0.01 -2.50 0.05; Ni(s) 2.88 0.79 0.24; Ni(s) 0.60 3.27 0.13; H(l) 5.54 3.39 0.65; H(l) -0.48 -3.87 0.90; H(l) 3.01 5.81 0.60"}}, "doubts": ["Some of these results are doubtful; see the notes after them."], "notes_on_the_results": {"doubts": ["NiCp(NO)* on the clean face has a ring that lies on the slab, and holds its Ni by only one carbon, so it's well on the way to splitting.", "The top, with the layer, moves an atom of the slab by about 0.8 Å, so it doesn't simply lie on the face as that was cut.", "Past the top the new bond has formed, but the products are still joined. DFT didn't follow the rest of the way, so the barrier may be too low.", "On the clean face, past the top the new bond has formed, but the products are still joined. DFT didn't follow the rest of the way, so the barrier may be too low."]}, "run_times": ["a search for a fragment's layers with the learned potential PET-MAD (97 atoms): 1,831 s on 16 vCPUs (AMD EPYC).", "anneals by molecular dynamics, and relaxations with a learned potential, and not DFT (80 atoms): 147 s on one shared H100.", "relaxations with a learned potential, and not DFT (80 atoms): 1 s on one shared H100.", "rev-vdW-DF2 relaxation of a slab in our DFT code, 5 runs (80 atoms): 53 to 93 s each on 16 vCPUs (AMD EPYC, Intel Xeon).", "rev-vdW-DF2 single point on a slab in our DFT code, with a search for lower electronic states, 3 runs (80 to 94 atoms): 20 to 374 s each on 16 vCPUs (AMD EPYC, Intel Xeon).", "a search for a fragment's poses with the learned potential PET-MAD (85 atoms): 647 s on 16 vCPUs (AMD EPYC).", "a search for a step's saddles with the learned potential PET-MAD, 2 runs (86 to 94 atoms): 1,832 to 4,833 s each on 16 vCPUs (AMD EPYC, Intel Xeon).", "a search for a fragment's poses among spectators with the learned potential PET-MAD (93 atoms): 1,185 s on 16 vCPUs (Intel Xeon).", "rev-vdW-DF2 search for a saddle and its ends in our DFT code, with the learned potential PET-MAD choosing the steps (94 atoms): 1,774 s on 16 vCPUs (Intel Xeon).", "r²SCAN+rVV10 single point on a slab in our DFT code, with a search for lower electronic states, 2 runs (80 to 94 atoms): 158 to 286 s each on 16 vCPUs (AMD EPYC, Intel Xeon).", "optB88-vdW single point on a slab in our DFT code, with a search for lower electronic states, 2 runs (80 to 94 atoms): 33 to 68 s each on 16 vCPUs (AMD EPYC, Intel Xeon).", "RPBE single point on a slab in our DFT code, with a search for lower electronic states, 2 runs (80 to 94 atoms): 46 to 62 s each on 16 vCPUs (AMD EPYC, Intel Xeon).", "rev-vdW-DF2 force constants of an adsorbate by finite differences in our DFT code, 3 runs (94 atoms): 555 to 731 s each on 16 vCPUs (AMD EPYC, Intel Xeon)."]}